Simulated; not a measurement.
{"formula": "MgAl2O4", "space_group": "P3m1", "property": "electronic permittivity and Born charges", "method": {"name": "HSE06 perturbation theory, with the ions held, on the structure from r²SCAN", "program": "dft", "known_error": "In our tests of HSE06 on 19 crystals without moments, the electronic permittivity was typically 2% from the measured one, and at worst 35% too low."}, "notes": ["The indices and the reflectance, at normal incidence, hold well below the gap and above the vibrations, and the polarisability is by Clausius and Mossotti's relation. A single permittivity is a mean over directions, and the single index and the reflectance follow from the mean electronic permittivity. The principal indices are listed lowest first, and the birefringence is their spread.", "Tensors have x along a and y in the plane of a and b, and a Born tensor is that of the atom at its site's listed position, with a row for each direction of the field. An element's sites are numbered in the structure's order.", "The structure's stability wasn't tested in HSE06.", "The remaining notes are on the crystal's structure and ground state.", "The gap in r²SCAN is typically 20 to 30% too narrow, by our tests."], "structure": {"cell": {"a": 5.713, "c": 14.005}, "sites": [["Mg", "1a", 0, 0, 0], ["Mg", "1a", 0, 0, 0.2491], ["Mg", "1a", 0, 0, 0.6223], ["Mg", "1b", "1/3", "2/3", 0.3379], ["Mg", "1b", "1/3", "2/3", 0.58], ["Mg", "1c", "2/3", "1/3", 0.9178], ["Al", "1b", "1/3", "2/3", 0.9611], ["Al", "1c", "2/3", "1/3", 0.2931], ["Al", "1c", "2/3", "1/3", 0.6696], ["Al", "3d", 0.1689, 0.8311, 0.7933], ["Al", "3d", 0.5002, 0.4998, 0.1267], ["Al", "3d", 0.8361, 0.1639, 0.458], ["O", "1a", 0, 0, 0.3857], ["O", "1a", 0, 0, 0.8584], ["O", "1b", "1/3", "2/3", 0.1967], ["O", "1b", "1/3", "2/3", 0.7219], ["O", "1c", "2/3", "1/3", 0.0558], ["O", "1c", "2/3", "1/3", 0.5405], ["O", "3d", 0.1539, 0.8461, 0.5301], ["O", "3d", 0.1845, 0.8155, 0.0472], ["O", "3d", 0.481, 0.519, 0.8726], ["O", "3d", 0.5206, 0.4794, 0.3808], ["O", "3d", 0.815, 0.185, 0.2042], ["O", "3d", 0.8369, 0.1631, 0.7171]], "relaxed_in": "r²SCAN", "starting_structure": "a calculated one from the Materials Project"}, "values": {"electronic_permittivity": 2.88, "refractive_index": 1.7, "principal_refractive_indices": [1.696, 1.698, 1.698], "birefringence": 0.003, "reflectance_below_the_gap": 0.067, "electronic_polarisability_Å3_per_formula_unit": 6.07, "electronic_permittivity_tensor": [[2.88, 0, 0], [0, 2.88, 0], [0, 0, 2.88]], "born_charges_e": [{"site": "Mg1", "mean": 2.06, "tensor": [[2.05, 0, 0], [0, 2.05, 0], [0, 0, 2.08]]}, {"site": "Mg2", "mean": 2.03, "tensor": [[2.03, 0, 0], [0, 2.03, 0], [0, 0, 2.04]]}, {"site": "Mg3", "mean": 1.93, "tensor": [[1.81, 0, 0], [0, 1.81, 0], [0, 0, 2.18]]}, {"site": "Mg4", "mean": 2.07, "tensor": [[2.05, 0, 0], [0, 2.05, 0], [0, 0, 2.11]]}, {"site": "Mg5", "mean": 2.0, "tensor": [[1.98, 0, 0], [0, 1.98, 0], [0, 0, 2.04]]}, {"site": "Mg6", "mean": 2.04, "tensor": [[2.02, 0, 0], [0, 2.02, 0], [0, 0, 2.09]]}, {"site": "Al1", "mean": 2.8, "tensor": [[2.52, 0, 0], [0, 2.52, 0], [0, 0, 3.37]]}, {"site": "Al2", "mean": 2.81, "tensor": [[2.52, 0, 0], [0, 2.52, 0], [0, 0, 3.4]]}, {"site": "Al3", "mean": 2.83, "tensor": [[2.77, 0, 0], [0, 2.77, 0], [0, 0, 2.93]]}, {"site": "Al4", "mean": 2.86, "tensor": [[3.09, -0.17, 0.17], [-0.17, 2.89, -0.1], [0.21, -0.12, 2.6]]}, {"site": "Al5", "mean": 2.81, "tensor": [[3.09, -0.33, 0.22], [-0.33, 2.71, -0.13], [0.23, -0.13, 2.62]]}, {"site": "Al6", "mean": 2.83, "tensor": [[3.09, -0.27, 0.16], [-0.27, 2.79, -0.09], [0.11, -0.07, 2.6]]}, {"site": "O1", "mean": -1.91, "tensor": [[-1.92, 0, 0], [0, -1.92, 0], [0, 0, -1.9]]}, {"site": "O2", "mean": -1.93, "tensor": [[-1.96, 0, 0], [0, -1.96, 0], [0, 0, -1.86]]}, {"site": "O3", "mean": -1.92, "tensor": [[-1.91, 0, 0], [0, -1.91, 0], [0, 0, -1.93]]}, {"site": "O4", "mean": -1.93, "tensor": [[-1.92, 0, 0], [0, -1.92, 0], [0, 0, -1.94]]}, {"site": "O5", "mean": -1.92}, {"site": "O6", "mean": -2.01, "tensor": [[-1.85, 0, 0], [0, -1.85, 0], [0, 0, -2.33]]}, {"site": "O7", "mean": -1.88, "tensor": [[-1.89, -0.07, -0.12], [-0.07, -1.97, 0.07], [-0.12, 0.07, -1.77]]}, {"site": "O8", "mean": -1.92, "tensor": [[-1.91, 0, -0.01], [0, -1.92, 0], [0, 0, -1.92]]}, {"site": "O9", "mean": -1.91, "tensor": [[-1.91, 0.02, 0.02], [0.02, -1.88, -0.01], [0, 0, -1.94]]}, {"site": "O10", "mean": -1.91, "tensor": [[-1.9, -0.01, 0.03], [-0.01, -1.92, -0.02], [-0.01, 0, -1.91]]}, {"site": "O11", "mean": -1.91}, {"site": "O12", "mean": -1.96, "tensor": [[-2.08, 0.08, -0.24], [0.08, -1.98, 0.14], [-0.22, 0.13, -1.81]]}]}, "measured": ["Measured on MgAl2O4 (Fd-3m): electronic permittivity 2.77 (300 K, infrared reflectance).", "Measured on MgAl2O4 (Fd-3m): electronic permittivity 3 (from n squared).", "Measured on MgAl2O4 (spinel, Fd-3m): refractive index 1.719 (at 589 nm, artificial).", "Measured on MgAl2O4 (cubic spinel, Fd-3m): refractive index 1.72 (ceramic).", "Measured on MgAl2O4 (spinel, Fd-3m): refractive index 1.718 (at 589 nm)."], "ground_state": {"method": "r²SCAN", "program": "dft", "energy_above_hull_meV_per_atom": 9, "magnetic_order": "none"}, "notes_on_the_results": {"notes": ["The remaining notes are on the crystal's structure and ground state.", "The crystal lies 9 meV per atom above another structure of this formula, a measured one (COD 9005807) in space group Fd-3m."]}, "run_times": {"this_property": ["HSE06 single point (42 atoms, 9 k-points): 54 s on 16 vCPUs (Intel Xeon).", "HSE06 DFPT permittivity and Born charges with their ground state (42 atoms, 9 k-points, further k-points of its own for the field's response): 47 s on 16 vCPUs (AMD EPYC).", "Together these used 27 vCPU-minutes."]}}